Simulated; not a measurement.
{"formula": "Rb2ZnGeS4", "space_group": "Fddd", "property": "relaxed structure and formation energy", "method": {"name": "r²SCAN+rVV10", "program": "dft"}, "notes": ["A learned potential took the relaxation's first steps, and DFT finished it. No distortion of lower symmetry was looked for, except any that an order of spins or orbitals brings, so the crystal may be unstable against one.", "The hull is built from a list of measured and predicted phases of these elements, in the same method. Most of those were relaxed by a learned potential and then loosely by DFT, which in a few left the potential's cell as it was.", "The formation energy is relative to bcc Rb, hcp Zn, diamond Ge and orthorhombic S₈.", "Our list of phases has no other structure of this formula, so none was compared.", "The gap in r²SCAN+rVV10 is typically 20 to 30% too narrow, by our tests."], "structure": {"origin_choice": 2, "cell": {"a": 5.882, "b": 13.15, "c": 22.743}, "sites": [["Rb", "16g", 0.125, 0.125, 0.444], ["Zn", "8a", 0.125, 0.125, 0.125], ["Ge", "8b", 0.125, 0.125, 0.625], ["S", "32h", 0.107, 0.2812, 0.9297]], "relaxed_in": "r²SCAN+rVV10", "before_relaxation": {"source": "a calculated one from the Alexandria database", "space_group": "Fddd", "origin_choice": 2, "cell": {"a": 5.982, "b": 13.79, "c": 23.286}, "sites": [["Rb", "16g", 0.125, 0.125, 0.4448], ["Zn", "8a", 0.125, 0.125, 0.125], ["Ge", "8b", 0.125, 0.125, 0.625], ["S", "32h", 0.106, 0.2837, 0.928]]}}, "values": {"formation_energy_eV_per_atom": -1.074, "energy_above_hull_meV_per_atom": 13, "cohesive_energy_eV_per_atom": 3.54, "band_gap_eV": 3.27, "gap_is_direct": true, "least_direct_gap_eV": 3.27, "density_g_per_cm3": 3.3, "volume_Å3_per_atom": 27.49, "magnetic_order": "none", "dimensions_of_bonding": 3, "is_polar": false, "nearest_neighbours_Å": {"Ge–S": 2.22, "Zn–S": 2.36, "Rb–S": 3.41}, "neighbours": {"Rb": "8 S at 3.41 to 3.69 Å", "Zn": "4 S at 2.36 Å [ZnS₄ tetrahedron, angles 96 to 117°]", "Ge": "4 S at 2.22 Å [GeS₄ tetrahedron, angles 104 to 113°]", "S": "1 Ge at 2.22 Å, 1 Zn at 2.36 Å (Ge–S–Zn 80°) and 4 Rb at 3.41 to 3.69 Å"}, "shortest_distances_of_other_pairs_Å": {"Zn–Ge": 2.94, "Rb–Zn": 3.93, "Rb–Ge": 3.93}, "lowest_mixture_of_other_formulas": [{"formula": "Rb2GeS3", "space_group": "C2/m", "share_of_atoms": 0.75, "formation_energy_eV_per_atom": -1.125, "structure_is_from": "the Materials Project"}, {"formula": "ZnS", "space_group": "F-43m", "share_of_atoms": 0.25, "formation_energy_eV_per_atom": -0.973, "structure_is_from": "the Materials Project"}], "energy_above_that_mixture_meV_per_atom": 13}, "notes_on_the_results": {"notes": ["Through its 4 S, Zn shares edges with 2 Ge. Through its 4 S, Ge shares edges with 2 Zn. That count leaves out Rb.", "No moments survive from a start with parallel spins.", "The band gap is direct, at Γ."], "on_the_method": {"known_error": "On compounds with a large volume per atom in our tests, it missed measured formation enthalpies by 0.06 eV per atom and volumes by 1.7% on average. Its competing phases and elements may have used any of our builds. Put on one zero, their energies agreed within 0.13 meV per atom in nine of ten, but about one magnetic run in fifty ended in another state."}}, "run_times": {"relaxation_and_ground_state": ["The learned potential PET-MAD, first guess at the structure, which DFT may not use (16 atoms): 13 s on 4 vCPUs (AMD EPYC).", "r²SCAN+rVV10 single point (16 atoms, 20 k-points, spin-polarised): 35 s on 4 vCPUs (Intel Xeon).", "r²SCAN+rVV10 single point (16 atoms, 120 k-points): 8 s on 16 vCPUs (AMD EPYC).", "r²SCAN+rVV10 relaxation (16 atoms, 20 k-points, 6 steps): 8 s on 16 vCPUs (AMD EPYC).", "r²SCAN+rVV10 single point with band energies, 2 runs (16 atoms, 20 k-points): 5 s (bands at 20 k-points) and 6 s (bands at 42 k-points) on 16 vCPUs (AMD EPYC).", "r²SCAN+rVV10 single point with band energies (16 atoms, 20 k-points, bands at 15 k-points): 18 s on 4 vCPUs (Intel Xeon).", "Together these used 12 vCPU-minutes."]}}